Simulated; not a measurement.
{"formula": "AgCuTiTe3", "space_group": "C2/m", "property": "Seebeck coefficient against doping and temperature", "of": {"carriers": "holes"}, "method": {"name": "Boltzmann equation at a constant relaxation time, on r²SCAN's bands with spin–orbit coupling and without rVV10", "program": "The DFT code and BoltzTraP2 26.3.1", "known_error": "In our tests on six undoped semimetals at 300 K, it had the wrong sign in four, and missed the measured coefficients by 9 to 177 μV/K. In later tests with the DFT code on ScAs and WSi₂, whose bands overlap by over 1 eV, it had the right signs, and missed their small coefficients by up to 7 μV/K. In our tests on 18 doped crystals with gaps under 1 eV in r²SCAN, it missed 76 measured coefficients by 24 μV/K in the median, and nine in ten by under 100. Our checks add no k-points between the lines that a note describes, so a value can occasionally be off by several times what they show, above all where many bands cross near an edge, as in a supercell."}, "notes": ["The undoped values hang on the gap, and the coefficient above all on the assumption that electrons and holes have the same relaxation time.", "Each mass is that of one parabolic band with as many holes and the same conductivity or Seebeck coefficient. Those are of the holes alone, and count the undoped crystal's own among them.", "The values without an axis are for grains of all orientations side by side. In so low a symmetry the axes are the conductivity's principal ones, which are found anew at each doping and temperature.", "While one sign of carrier conducts, the coefficient depends on how the relaxation time changes with energy, and not on its length. The second set of values has scattering in proportion to the density of states, which in doped crystals missed measurements by more, nearly always falling short, and sometimes had the wrong sign.", "Doping only moves the Fermi level in the static crystal's bands, which is crude at 10²¹ per cm³. Phonon drag and polarons are left out, and whether the crystal can be so doped or so heated isn't calculated.", "The remaining notes are on the crystal's structure and ground state.", "r²SCAN+rVV10 puts Cu's and Ag's filled d levels too high, so such a compound's gap is typically 0.6 to 1.1 eV too narrow, and can close."], "caution": "Some of these results are doubtful; see the notes after them.", "structure": {"cell": {"a": 20.489, "b": 4.057, "c": 7.108, "beta": 94.46}, "sites": [["Ag", "4i", 0.0394, 0, 0.172], ["Cu", "4i", 0.283, 0, 0.5709], ["Ti", "4i", 0.3513, 0, 0.9276], ["Te", "4i", 0.0981, 0, 0.8376], ["Te", "4i", 0.2461, 0, 0.2107], ["Te", "4i", 0.4094, 0, 0.606]], "relaxed_in": "r²SCAN+rVV10", "starting_structure": "a calculated one, made by putting other elements into a structure from the Materials Project or the Crystallography Open Database and relaxing it with the learned potential PET-OMat"}, "values": {"net_doping_per_cm3": [1e+18, 1e+19, 1e+20, 1e+21], "seebeck_coefficient_microvolt_per_K": {"300 K": [104, 211, 150, 39], "600 K": [43, 58, 141, 82], "900 K": [41, 46, 86, 114]}, "seebeck_coefficient_with_scattering_by_density_of_states_microvolt_per_K": {"300 K": [151, 210, 117, -15], "600 K": [59, 69, 113, 19], "900 K": [35, 37, 60, 50]}, "seebeck_coefficient_by_axis_microvolt_per_K": {"best conducting": {"300 K": [38, 172, 145, 60], "600 K": [4, 20, 128, 109], "900 K": [32, 37, 84, 141]}, "second": {"300 K": [216, 271, 153, 18], "600 K": [104, 121, 167, 48], "900 K": [60, 66, 109, 76]}, "third": {"300 K": [94, 191, 152, 25], "600 K": [52, 57, 123, 63], "900 K": [38, 38, 54, 88]}}, "conductivity_over_relaxation_time_1e18_per_ohm_m_s": {"300 K": [0.52, 0.71, 4.3, 24], "600 K": [3.3, 3.3, 4.6, 22], "900 K": [6.8, 6.8, 7.4, 21]}, "conductivity_over_relaxation_time_by_axis_1e18_per_ohm_m_s": {"best conducting": {"300 K": [0.79, 1.0, 5.6, 34], "600 K": [5.0, 5.0, 6.5, 34], "900 K": [11, 11, 11, 35]}, "second": {"300 K": [0.49, 0.77, 5.0, 26], "600 K": [3.0, 3.1, 5.0, 22], "900 K": [5.8, 5.9, 6.7, 19]}, "third": {"300 K": [0.27, 0.36, 2.1, 12], "600 K": [1.8, 1.8, 2.4, 11], "900 K": [3.8, 3.8, 4.0, 9.6]}}, "undoped_seebeck_coefficient_microvolt_per_K": {"300 K": 85, "600 K": 41, "900 K": 40}, "undoped_seebeck_coefficient_with_scattering_by_density_of_states_microvolt_per_K": {"300 K": 138, "600 K": 58, "900 K": 34}, "undoped_seebeck_coefficient_by_axis_microvolt_per_K": {"best conducting": {"300 K": 17, "600 K": 2, "900 K": 31}, "second": {"300 K": 199, "600 K": 102, "900 K": 59}, "third": {"300 K": 82, "600 K": 52, "900 K": 38}}, "undoped_conductivity_over_relaxation_time_1e18_per_ohm_m_s": {"300 K": 0.51, "600 K": 3.2, "900 K": 6.8}, "undoped_conductivity_over_relaxation_time_by_axis_1e18_per_ohm_m_s": {"best conducting": {"300 K": 0.78, "600 K": 5.0, "900 K": 11}, "second": {"300 K": 0.47, "600 K": 3.0, "900 K": 5.8}, "third": {"300 K": 0.27, "600 K": 1.8, "900 K": 3.8}}, "undoped_carriers_of_each_sign_per_cm3": {"300 K": 7.1e+18, "600 K": 5.6e+19, "900 K": 1.5e+20}, "fermi_level_below_the_valence_band_top_eV": {"300 K": [-0.05, -0.03, 0.04, 0.21], "600 K": [-0.04, -0.04, 0.01, 0.19], "900 K": [-0.04, -0.04, -0.01, 0.16]}, "conductivity_mass_in_electron_masses": {"300 K": [0.62, 0.62, 0.67, 1.2], "600 K": [0.81, 0.82, 0.85, 1.3], "900 K": [1.0, 1.1, 1.1, 1.4]}, "seebeck_mass_in_electron_masses": {"300 K": [1.4, 1.4, 1.3, 1.3], "600 K": [1.3, 1.3, 1.3, 1.4], "900 K": [1.4, 1.4, 1.4, 1.5]}, "highest_power_factor_over_relaxation_time_1e10_W_per_m_K2_s": {"300 K": 9.5, "600 K": 17, "900 K": 27}, "doping_at_that_power_factor_per_cm3": {"300 K": 9e+19, "600 K": 4e+20, "900 K": 1e+21}, "seebeck_coefficient_at_that_power_factor_microvolt_per_K": {"300 K": 158, "600 K": 122, "900 K": 114}, "gap_of_these_bands_eV": 0.11}, "ground_state": {"method": "r²SCAN+rVV10", "program": "dft", "energy_above_hull_meV_per_atom": 37, "magnetic_order": "none"}, "notes_on_the_results": {"notes": ["The undoped crystal's own electrons and holes change the coefficient by 10 μV/K or more up to 10¹⁹ per cm³ at 300 K, up to 10²⁰ at 600 K and up to 10²⁰ at 900 K, and the second set's often at heavier doping and lower temperature too. Those values hang on the gap, and on giving electrons and holes the same relaxation time. r²SCAN usually makes a gap too narrow. HSE06 gives these bands a gap of 0.46 eV.", "The bands have a gap of 0.11 eV, against a gap of 0.15 eV without spin–orbit coupling. A narrow gap or an overlap can change much with the method, and these results with it.", "Within 0.3 eV of their top, the valence bands have maxima at Γ (one valley), at a point near k = (0.67, 0, −0.1) (2 valleys, 0.01 eV lower), at a point near k = (0.01, 0.14, 0) (2 valleys, 0.01 eV lower), at a point near k = (0.5, 0, −0.08) (2 valleys, 0.14 eV lower) and further off at other points. Here k is in the reciprocal axes of the conventional cell. Valleys with a barrier of under 15 meV between them count as one. Where two bands cross, the interpolation can make the crossing look like a valley.", "The sums count the calculated bands' states within 1.2 eV of the band edges, with BoltzTraP2's limit on the Fermi function's argument (fd._FD_XMAX) set to 60. For the second set, our script finds the mean squared velocity at each energy in bins of 0.005 meV, on up to eight randomly shifted k-meshes.", "BoltzTraP2 interpolated the bands from 1,512 k-points that symmetry leaves distinct, and misses further points near the edges by about 1 meV. The crystal's lattice planes lie up to 10.2 Å apart, so each k-point near a band edge was put on a line of 16 across the zone, at right angles to those planes. As a check, the sums were repeated with lines of half as many, and with a Fourier series that is smoother from one line to the next, and on a coarser mesh of the interpolated bands, each time with other random shifts. That changes the given tables of Seebeck coefficients and conductivities by 1% or less, with a coefficient's size taken as at least 86 μV/K and at most 500.", "The highest power factor is sought among the dopings of 10¹⁷ to 10²¹ per cm³ that give the coefficient the carriers' own sign, and leave the Fermi level within 0.5 eV of the gap. At 900 K it is still rising at one of those limits."]}, "run_times": {"this_property": ["r²SCAN single point, 2 runs (12 atoms): 17 s (36 k-points) and 23 s (144 k-points) on 4 vCPUs.", "r²SCAN single point with band energies, 5 runs (12 atoms, 100 k-points): from 22 s (bands at 55 k-points) to 38 s (bands at 131 k-points) on 4 vCPUs, summing to 2.5 min.", "r²SCAN+SOC single point with band energies, 5 runs (12 atoms, 60 k-points): from 14 s (bands at 14 k-points) to 2.0 min (bands at 113 k-points) on 16 vCPUs, summing to 4.8 min.", "r²SCAN+SOC single point with band energies, 6 runs (12 atoms, 60 k-points, bands at 189 k-points): 79 s to 4.8 min each on 16 vCPUs (Intel Xeon), summing to 19 min.", "BoltzTraP2, band interpolation and Boltzmann transport, 4 runs (12 atoms, 13 bands): from 45 s to 95 s (both of those: 1,512 irreducible k-points) on 4 vCPUs (AMD EPYC), summing to 4.5 min.", "BoltzTraP2, band interpolation and search for valleys (12 atoms, 13 bands, 384 irreducible k-points): 14 s on 4 vCPUs (AMD EPYC).", "Together these used 6.8 vCPU-hours."]}}